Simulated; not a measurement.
{"title": "Infrared bands of the groups that end α-cristobalite SiO₂(101) with 4.9 F per nm²", "sort": "a face's ending", "surface": "α-cristobalite SiO₂(101) with 4.9 F per nm²", "series": [{"series": "faces that are ended with F", "what_changes": "the surface", "here": "α-cristobalite SiO₂(101) with 4.9 F per nm²"}], "method": {"structures": "The slab was cut from the bulk crystal, with two sheets of tetrahedra. Its lowest layers are held at the bulk's places, and their cut bonds are capped with H. Its top was annealed with the learned potential PET-MAD-S 1.6, and r²SCAN+rVV10 then chose among several forms. r²SCAN+rVV10 in our DFT code relaxed the slab. The periodic cell is 12.86 by 12.86 Å at 99°, with about 10 Å of vacuum along z. For this record each method relaxed all but the 40 held atoms again, in that same cell, by our quasi-Newton optimiser on VASP's forces, to 0.015 eV/Å unless a doubt says otherwise.", "dft": "Plane-wave PAW DFT in VASP 6.6.1, with a cutoff of 520 eV, the Γ point alone, Gaussian smearing of 0.01 eV, a dipole correction, and no spin unless a note says so. A value is r²SCAN+rVV10's unless it names another method.", "vibrations": "Each method's force constants are from central differences of its forces, at ±0.03 Å, or ±0.015 Å for an H on C, N, O, F or another H. Only the atoms whose positions are listed move: the top's ending groups, and usually the atoms that hold them. The others are held in place, and atoms that a translation of the slab relates share their constants.", "bands": "A band gathers nearby modes with one assignment, and gives their summed intensity and their mean wavenumber, weighted by the intensities of r²SCAN+rVV10's modes. Another method's modes, and those with every moving H replaced by D, are matched by overlap, and left out where that is poor. Modes under 300 cm⁻¹ aren't given, nor the slab's own, nor most that are dark because like groups move out of phase. A band's coupling is the kinetic energy that the held neighbours would have as free masses, as a share of its own. It's stated from 4%, where the band is less sure, and the band is left out from 8%, or from 30% for a ligand's own motion. Some that are given still lie among the slab's own phonons, and would mix with them.", "assignments": "Our code makes the assignments, by each bond's share of the potential energy and the bends' kinetic energies. Shares are rough for bends, and for bonds in a ring or a bridge, so a name with a share under half is unsure too. “On” lists a group's bonded neighbours, and a dash says nothing of a bond's order. A force constant is the Cartesian one between the bond's two atoms, along the bond, and not a valence one.", "intensities": "An intensity is the usual double-harmonic one, per mole of cells, for only the named directions of the field. The normal one is from the slope of the whole cell's dipole, so it includes the slab's screening, and is that for a field in the vacuum. The in-plane one sums both directions, from PBEsol's Born charges by perturbation theory, with no dipole correction. These are rough on so few k-points, and what their sum misses zero by is taken off the slab's own heavy atoms."}, "known_errors": ["Against 27 measured bands of groups on oxides and nitrides, mostly as powders or films, r²SCAN+rVV10's wavenumbers (with anharmonicity for stretches of H, and otherwise harmonic) are a median 1.5% off, or 27 cm⁻¹, with 11 too high. 25 are within 6%, and the worst is 9% off. Of 24 differences of 20 cm⁻¹ or more between like bands, 19 have the right sign, and their median error is 60%. 2 more measured bands couldn't be matched with a calculated one. 1 hadn't finished, and couldn't turn the verdict. That missed our marks, which were a median of 2.5%, nine in ten within 6%, four signs in five, and differences to 50%.", "Intensities weren't checked on surfaces. In 21 measured bands of 8 small gases, r²SCAN+rVV10's are a median 18% off, and lie between 0.7 and 1.6 times the measured ones, which are themselves unsure by 10 to 20%.", "On 10 structures, letting one more shell of atoms move moved the bands above 1200 cm⁻¹ by a median of under 0.1% (at most 0.9%), and moved or split the lower ones by a median 0.7% (at most 7.4%). The former's intensities of over 10 km/mol changed by a median of under 1% (at most 87%).", "On 10 structures, a cutoff of 800 eV with finer grids (or on a metal a finer k-mesh and semicore shells) moved the bands above 1200 cm⁻¹ by a median 0.4% (at most 0.9%), and moved or split the lower ones by a median 0.2% (at most 2.1%). The former's intensities of over 10 km/mol changed by a median 3% (at most 25%).", "Wavenumbers are unscaled, and are for this one structure at rest, with its periodic images moving in phase. Overtones, Fermi resonances, line widths, temperature, other conformers and sites, and coupling to groups that are held are all left out."], "on_this_surface": {"moving_atoms": "Si₈F₈", "modes_given": "8 of 48", "bands": [{"assignment": "Si–F stretch of F on Si", "at": "F97 F98 F99 F100 F101 F102 F103 F104", "mixed_with": "motion of the slab's own bonds (8%)", "modes": 8, "harmonic_per_cm": {"r²SCAN+rVV10": 978, "rev-vdW-DF2": 940, "PBEsol": 957}, "range_per_cm": [949, 991], "by_field_per_cm": {"normal": 990, "in_plane": 953}, "normal_intensity_km_per_mol": {"r²SCAN+rVV10": 580, "rev-vdW-DF2": 540, "PBEsol": 530}, "in_plane_intensity_km_per_mol": {"PBEsol": 280}, "bond_Å": {"r²SCAN+rVV10": 1.571, "rev-vdW-DF2": 1.586, "PBEsol": 1.58}, "force_constant_eV_per_Å2": 33.5}], "agreement": "rev-vdW-DF2's wavenumbers lie a mean 3.9% below r²SCAN+rVV10's. PBEsol's wavenumbers lie a mean 2.1% below r²SCAN+rVV10's.", "positions_Å": "Si73 5.04 7.34 11.06; Si74 1.31 10.51 11.06; Si75 6.71 16.86 11.06; Si76 10.44 13.69 11.05; Si81 5.18 12.25 11.55; Si82 14.31 15.43 11.55; Si83 8.90 9.08 11.55; Si84 10.58 18.60 11.55; F97 5.07 7.91 12.52; F98 1.34 11.08 12.52; F99 6.75 17.43 12.52; F100 10.48 14.26 12.52; F101 4.97 11.66 12.98; F102 14.10 14.83 12.98; F103 8.70 8.49 12.98; F104 10.37 18.01 12.98"}, "run_times": ["r²SCAN+rVV10 relaxation in VASP, after a rough warm-up in PBEsol (104 atoms): 402 s on 32 vCPUs (AMD EPYC).", "r²SCAN+rVV10 force constants and dipole derivatives by finite differences in VASP, after a rough warm-up in PBEsol, 2 runs (104 atoms): 2,570 to 2,749 s each on 32 vCPUs (AMD EPYC, Intel Xeon).", "rev-vdW-DF2 relaxation in VASP, after a rough warm-up in PBEsol (104 atoms): 1,276 s on 16 vCPUs (AMD EPYC).", "rev-vdW-DF2 force constants and dipole derivatives by finite differences in VASP, after a rough warm-up in PBEsol, 2 runs (104 atoms): 1,377 to 2,001 s each on 16 vCPUs (AMD EPYC).", "PBEsol relaxation in VASP, after a rough warm-up in PBEsol (104 atoms): 1,024 s on 16 vCPUs (Intel Xeon).", "PBEsol force constants and dipole derivatives by finite differences in VASP, after a rough warm-up in PBEsol, 2 runs (104 atoms): 549 to 1,123 s each on 16 vCPUs (AMD EPYC, Intel Xeon).", "PBEsol Born charges by perturbation theory in VASP, after a rough warm-up in PBEsol (104 atoms): 3,552 s on 16 vCPUs (Intel Xeon)."]}